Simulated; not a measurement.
{"formula": "Li2TiS3", "space_group": "C2/m", "property": "relaxed structure and formation energy", "method": {"name": "r²SCAN", "program": "dft", "known_error": "On compounds other than oxides and halides in our tests, it missed measured formation enthalpies by 0.06 eV per atom and volumes by 1.6% on average. Its competing phases and elements may have used any of our builds. Put on one zero, their energies agreed within 0.13 meV per atom in nine of ten, but about one magnetic run in fifty ended in another state."}, "notes": ["A learned potential took the relaxation's first steps, and DFT finished it. No distortion of lower symmetry was looked for, except any that an order of spins or orbitals brings, so the crystal may be unstable against one.", "The hull is built from a list of measured and predicted phases of these elements, in the same method. Most of those were relaxed by a learned potential and then loosely by DFT, which in a few left the potential's cell as it was.", "In our tests the cohesive energies of 22 transition metals missed by 0.4 eV per atom on average, and a compound carries its elements' errors in proportion.", "A label such as Li1 counts that element's sites, in the structure's order.", "The formation energy is relative to bcc Li, ω-Ti (lower in r²SCAN than its usual form) and orthorhombic S₈."], "structure": {"cell": {"a": 6.175, "b": 10.696, "c": 6.315, "beta": 109.22}, "sites": [["Li", "2a", 0, 0, 0], ["Li", "2d", 0, 0.5, 0.5], ["Li", "4g", 0, 0.3371, 0], ["Ti", "4h", 0, 0.1679, 0.5], ["S", "4i", 0.2254, 0, 0.7343], ["S", "8j", 0.2455, 0.1764, 0.2673]], "relaxed_in": "r²SCAN", "before_relaxation": {"source": "a calculated one from the Alexandria database", "space_group": "C2/m", "cell": {"a": 6.18, "b": 10.709, "c": 6.337, "beta": 109.2}, "sites": [["Li", "2a", 0, 0, 0], ["Li", "2d", 0, 0.5, 0.5], ["Li", "4g", 0, 0.3374, 0], ["Ti", "4h", 0, 0.168, 0.5], ["S", "4i", 0.2265, 0, 0.7344], ["S", "8j", 0.2457, 0.176, 0.2669]]}}, "values": {"formation_energy_eV_per_atom": -1.552, "energy_above_hull_meV_per_atom": 0, "cohesive_energy_eV_per_atom": 4.34, "band_gap_eV": 1.02, "gap_is_direct": false, "least_direct_gap_eV": 1.16, "density_g_per_cm3": 2.66, "volume_Å3_per_atom": 16.41, "magnetic_order": "none", "dimensions_of_bonding": 3, "is_polar": false, "nearest_neighbours_Å": {"Ti–S": 2.43, "Li–S": 2.51}, "neighbours": {"Li1": "6 S (2 at 2.51 and 4 at 2.65 Å) [LiS₆ octahedron, angles 84 to 96°]", "Li2": "6 S (4 at 2.58 and 2 at 2.59 Å) [LiS₆ octahedron, angles 86 to 94°]", "Li3": "6 S (2 at 2.53, 2 at 2.62 and 2 at 2.66 Å) [LiS₆ octahedron, angles 84 to 97°]", "Ti": "6 S (2 at 2.43, 2 at 2.44 and 2 at 2.45 Å) [TiS₆ octahedron, angles 86 to 93°]", "S1": "2 Ti at 2.45 Å and 4 Li (1 at 2.51, 1 at 2.59 and 2 at 2.62 Å)", "S2": "2 Ti at 2.43 and 2.44 Å and 4 Li at 2.53 to 2.66 Å"}, "shortest_distances_of_other_pairs_Å": {"Li–Li": 3.48, "Li–Ti": 3.55, "Ti–Ti": 3.55}, "lowest_mixture_of_other_formulas": [{"formula": "Li5Ti3S8", "space_group": "R-3m", "share_of_atoms": 0.593, "formation_energy_eV_per_atom": -1.559, "structure_is_from": "Alexandria"}, {"formula": "Li4TiS4", "space_group": "Pnma", "share_of_atoms": 0.333, "formation_energy_eV_per_atom": -1.515, "structure_is_from": "the Materials Project"}, {"formula": "TiS3", "space_group": "P2_1/m", "share_of_atoms": 0.074, "formation_energy_eV_per_atom": -1.132, "structure_is_from": "the Materials Project"}], "energy_above_that_mixture_meV_per_atom": -40}, "notes_on_the_results": {"notes": ["Through their 6 S, Li1 and Li3 each share edges with 8 Li and 4 Ti, and corners with 2 Li (Li–S–Li 173°) and 4 Ti. Through its 6 S, Li2 shares edges with 6 Li and 6 Ti, and corners with 6 Li (Li–S–Li 173°). Through its 6 S, Ti shares edges with 9 Li and 3 Ti, and corners with 6 Li.", "Learned potentials relaxed some other structures of this formula and put them higher, and DFT didn't calculate them. The nearest are in space groups C2/c and Cmcm, and are estimated to lie about 60 and 95 meV per atom higher.", "The relaxed crystal is itself among the listed phases, one from Alexandria.", "No moments survive from a start with parallel spins.", "The band gap is indirect, from Γ to the zone-boundary point k = (0, 1, 0). The least direct gap lies at the zone-boundary point k = (0, 1, 0). Here k is in the reciprocal axes of the conventional cell.", "At its size, the gap in r²SCAN is typically 20 to 40% too narrow, by our tests, and can be under half the real one."]}, "run_times": {"relaxation_and_ground_state": ["The learned potential PET-MAD, first guess at the structure, which DFT may not use (12 atoms): 12 s on 4 vCPUs (Intel Xeon).", "r²SCAN single point, 2 runs (12 atoms): 15 s (60 k-points, spin-polarised) and 19 s (6×6×6 k-mesh) on 4 vCPUs (Intel Xeon).", "r²SCAN relaxation (12 atoms, 60 k-points, 5 steps): 4 s on 16 vCPUs (AMD EPYC).", "r²SCAN single point with band energies (12 atoms, 60 k-points, bands at 84 k-points): 4 s on 16 vCPUs (AMD EPYC).", "r²SCAN single point with band energies (12 atoms, 60 k-points, bands at 25 k-points): 8 s on 4 vCPUs (Intel Xeon).", "Together these used 5.7 vCPU-minutes."]}}